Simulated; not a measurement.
{"formula": "YRuRhSi2", "space_group": "I-4m2", "property": "plasma frequency and Fermi velocity", "method": {"name": "r²SCAN", "program": "The DFT code and BoltzTraP2 26.3.1", "known_error": "In our tests on 28 metals, its plasma frequencies missed the measured ones by 13% in the median and were mostly too high, most of all in the magnets Fe and FeSn, at 1.7 and 2.6 times the measured."}, "notes": ["BoltzTraP2 interpolated the bands from 264 irreducible k-points. The sums over the Fermi surface are at 300 K, without spin–orbit coupling. The plasma frequency is Drude's, unscreened. All electrons are taken to have one mean free path λ, which isn't calculated. Correlations that make electrons heavier are left out."], "values": {"plasma_frequency_eV": 4.97, "rms_fermi_velocity_1e5_m_per_s": 6.99, "resistivity_times_mean_free_path_1e-16_ohm_m2": 14.1, "lowest_plasma_frequency_eV": 4.3, "highest_plasma_frequency_eV": 6.09, "resistivity_times_mean_free_path_along_best_axis_1e-16_ohm_m2": 9.6, "resistivity_times_mean_free_path_along_worst_axis_1e-16_ohm_m2": 18.5}, "structure": {"cell": {"a": 4.103, "c": 9.734}, "sites": [["Y", "2a", 0, 0, 0], ["Ru", "2c", 0, 0.5, 0.25], ["Rh", "2d", 0, 0.5, 0.75], ["Si", "4e", 0, 0, 0.3721]], "relaxed_in": "r²SCAN", "starting_structure": "a calculated one from the Open Quantum Materials Database"}, "ground_state": {"method": "r²SCAN", "program": "dft", "energy_above_hull_meV_per_atom": 0, "magnetic_order": "none"}, "notes_on_the_results": {"notes": ["The plasma frequency is 4.30 eV in the ab plane and 6.09 along c, with a root mean square of 4.97. On their own k-mesh, these sums have 0.32 states per eV and atom at the Fermi level.", "The resistivity times λ is 18.5 × 10⁻¹⁶ Ω m² in the ab plane and 9.60 along c, with a harmonic mean of 14.1."]}, "run_times": {"this_property": ["r²SCAN single point with band energies, 3 runs (5 atoms, 512 k-points): from 10 s (bands at 89 k-points) to 22 s (bands at 320 k-points) on 4 vCPUs (AMD EPYC), summing to 51 s.", "BoltzTraP2, band interpolation and Boltzmann transport, 2 runs (5 atoms, 4 bands): 6 s (89 irreducible k-points) and 6 s (264 irreducible k-points) on 4 vCPUs (Intel Xeon).", "Together these used 4.2 vCPU-minutes."]}}